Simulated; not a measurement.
{"formula": "CaCO3", "space_group": "P-1", "property": "relaxed structure and formation energy", "method": {"name": "r²SCAN", "program": "dft", "known_error": "On oxides and halides in our tests, it missed measured formation enthalpies by 0.07 eV per atom and volumes by 1% on average. Its competing phases and elements may have used any of our builds. Put on one zero, their energies agreed within 0.13 meV per atom in nine of ten, but about one magnetic run in fifty ended in another state."}, "notes": ["A learned potential took the relaxation's first steps, and DFT finished it. No distortion of lower symmetry was looked for, except any that an order of spins or orbitals brings, so the crystal may be unstable against one.", "The hull is built from a list of measured and predicted phases of these elements, in the same method. Most of those were relaxed by a learned potential and then loosely by DFT, which in a few left the potential's cell as it was.", "A label such as O1 counts that element's sites, in the structure's order.", "The formation energy is relative to fcc Ca, graphite and O₂ molecules.", "The gap in r²SCAN is typically 20 to 30% too narrow, by our tests."], "values": {"formation_energy_eV_per_atom": -2.427, "energy_above_hull_meV_per_atom": 7, "cohesive_energy_eV_per_atom": 6.07, "band_gap_eV": 5.49, "gap_is_direct": false, "least_direct_gap_eV": 5.71, "density_g_per_cm3": 2.77, "volume_Å3_per_atom": 11.99, "magnetic_order": "none", "dimensions_of_bonding": 3, "is_polar": false, "nearest_neighbours_Å": {"C–O": 1.28, "Ca–O": 2.34}, "neighbours": {"Ca": "7 O at 2.34 to 2.57 Å [1 more O at 3.04 Å]", "C": "3 O (2 at 1.28 and 1 at 1.29 Å)", "O1": "1 C at 1.28 Å and 2 Ca at 2.34 and 2.46 Å", "O2": "1 C at 1.29 Å and 3 Ca (2 at 2.40 and 1 at 2.57 Å)", "O3": "1 C at 1.28 Å and 2 Ca at 2.36 and 2.38 Å"}, "shortest_distances_of_other_pairs_Å": {"Ca–Ca": 3.8}, "lowest_mixture_of_other_formulas": [{"formula": "Ca2CO4", "space_group": "Pnma", "share_of_atoms": 0.7, "formation_energy_eV_per_atom": -2.573}, {"formula": "CO2", "space_group": "Pa-3", "share_of_atoms": 0.3, "formation_energy_eV_per_atom": -1.365, "structure_is_from": "the Materials Project"}], "energy_above_that_mixture_meV_per_atom": -216}, "measured": ["Measured on CaCO3 (R-3c): cohesive energy 2849.3 kJ/mol (298.15 K, enthalpy of atomisation at 298 K).", "Measured on CaCO3 (R-3c): cohesive energy 2849.3 kJ/mol (298 K, standard enthalpy of atomisation).", "Measured on CaCO3 (R-3c): cohesive energy 2850 kJ/mol, or 5.908 eV per atom (standard enthalpy of atomisation).", "Measured on CaCO3 (hexagonal): density 2.71 g/cm³ (single crystal).", "Measured on CaCO3 (calcite, R-3c): density 2.72 g/cm³.", "Measured on CaCO3 (R-3c): density 2.7 g/cm³ (298 K).", "Measured on CaCO3 (calcite, R-3c): formation enthalpy -1206.9 kJ/mol, or -2.5018 eV/atom (298 K).", "Measured on CaCO3 (phase not stated): formation enthalpy -1207.1 kJ/mol (298 K, polymorph not named, listed separately from calcite).", "Measured on CaCO3 (trigonal, R-3c): formation enthalpy -1207 kJ/mol.", "Measured: volume 12.03 Å³/atom (295 K, diffraction).", "Measured: volume 11.35 Å³/atom (293 K, diffraction)."], "structure": {"cell": {"a": 3.838, "b": 5.016, "c": 6.528, "alpha": 95.61, "beta": 106.39, "gamma": 90.37}, "sites": [["Ca", "2i", 0.1021, 0.3148, 0.2566], ["C", "2i", 0.4937, 0.198, 0.7489], ["O", "2i", 0.2033, 0.7334, 0.1098], ["O", "2i", 0.3176, 0.3827, 0.6415], ["O", "2i", 0.3809, 0.9534, 0.7098]], "relaxed_in": "r²SCAN", "before_relaxation": {"source": "a calculated one from the Materials Project", "space_group": "P-1", "cell": {"a": 3.833, "b": 5.03, "c": 6.523, "alpha": 95.89, "beta": 106.06, "gamma": 90.33}, "sites": [["Ca", "2i", 0.1049, 0.3151, 0.2563], ["C", "2i", 0.4912, 0.198, 0.7487], ["O", "2i", 0.2059, 0.7335, 0.1091], ["O", "2i", 0.3167, 0.3831, 0.6412], ["O", "2i", 0.3771, 0.9534, 0.7087]]}}, "notes_on_the_results": {"notes": ["Through its 7 O, Ca shares edges with 5 Ca and 1 C, and corners with 5 C. Through its 3 O, C shares an edge with 1 Ca, and corners with 5 Ca.", "The crystal lies 7 meV per atom above another structure of this formula, a measured one (COD 9000965) in space group R-3c. That structure has a formation energy of −2.433 eV per atom and 12.3 Å³ per atom, and is listed with 10 atoms in its primitive cell. On its own mesh of k-points, that structure's gap is 5.8 eV in r²SCAN.", "No moments survive from a start with parallel spins.", "The band gap is indirect, from the zone-boundary point k = (0.5, 0, −0.5) to a point near k = (0.13, 0.11, −0.46). The least direct gap lies at a point near k = (0.19, 0.06, −0.39). Here k is in the reciprocal axes of the conventional cell."]}, "run_times": {"relaxation_and_ground_state": ["r²SCAN single point (10 atoms, 84 k-points, spin-polarised): 8 s on 4 vCPUs (AMD EPYC).", "r²SCAN single point (10 atoms, 320 k-points): 6 s on 16 vCPUs (AMD EPYC).", "r²SCAN relaxation (10 atoms, 84 k-points, 7 steps): 6 s on 16 vCPUs (AMD EPYC).", "r²SCAN single point with band energies (10 atoms, 84 k-points, bands at 288 k-points): 9 s on 16 vCPUs (AMD EPYC).", "r²SCAN single point with band energies, 2 runs (10 atoms, 84 k-points): 8 s (bands at 30 k-points) and 9 s (bands at 52 k-points) on 4 vCPUs (AMD EPYC).", "Together these used 7.3 vCPU-minutes."]}}